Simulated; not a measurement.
{"formula": "Ti2InC", "space_group": "P6_3/mmc", "property": "relaxed structure and ground state", "method": {"name": "MS2", "program": "VASP 6.6.1", "in_general": "The crystal is relaxed with density functional theory in VASP, a plane-wave PAW code, using MS2, a meta-GGA functional, with spin. DFT starts from a learned potential's guess (PET-MAD or PET-OMat) where that lies near the starting structure, and from the starting structure too where the guess goes far. A few collinear magnetic orders are tried wherever a moment survives, and the relaxation keeps the starting symmetry unless such an order lowers it. All this is at 0 K, for perfectly ordered crystals, without zero-point energy, spin–orbit coupling, a Hubbard U or long-range dispersion forces. VASP gives the energies, forces and stresses, and our own optimiser moves the atoms and the cell, with the stress corrected for the finite cutoff. In our tests, runs on one structure settled in states up to 0.17 eV per atom apart, and volumes were up to 8% too small."}, "structure": {"cell": {"a": 3.121, "c": 14.07}, "sites": [["Ti", "4f", "1/3", "2/3", 0.579], ["In", "2c", "1/3", "2/3", 0.25], ["C", "2a", 0, 0, 0]], "relaxed_in": "MS2", "starting_structure": "a calculated one from the Materials Project", "before_relaxation": {"space_group": "P6_3/mmc", "cell": {"a": 3.136, "c": 14.131}, "sites": [["Ti", "4f", "1/3", "2/3", 0.5788], ["In", "2c", "1/3", "2/3", 0.25], ["C", "2a", 0, 0, 0]]}}, "values": {"volume_Å3_per_atom": 14.84, "density_g_per_cm3": 6.23, "formation_energy_eV_per_atom": -0.743, "band_gap_eV": 0.0, "magnetic_order": "none"}, "notes_on_the_results": {"notes": ["Relaxed Ti₂InC: space group P6_3/mmc, 8 atoms in the primitive cell, 14.84 Å³ per atom, 6.23 g/cm³", "Neighbours: Ti has 3 C at 2.12 Å, 9 Ti (3 at 2.86 and 6 at 3.12 Å) and 3 In at 3.01 Å. In has 6 Ti at 3.01 Å and 6 In at 3.12 Å [anticuboctahedron]. C has 6 Ti at 2.12 Å [CTi₆ octahedron, angles 85 to 95°].", "Formation energy: −0.743 eV per atom, from hcp Ti (space group P6_3/mmc), tetragonal In (space group I4/mmm) and graphite (space group P6_3/mmc).", "Magnetism: no moments. No lower state came from starting with parallel spins.", "Band gap (MS2): none, so it is a metal. Its electrons could fill whole bands, but these overlap the next by at least 1.82 eV. The density of states at the Fermi level, averaged over about 0.1 eV, is 0.28 per eV per atom."]}, "run_times": {"this_calculation": ["VASP, MS2 single point, 4 runs (8 atoms): from 2.0 min (300 k-points, light settings) to 4.1 min (72 k-points, spin-polarised, light settings) on 4 vCPUs, summing to 13 min.", "The learned potential PET-OMat, finite-difference Hessian to precondition DFT's relaxation (8 atoms): 9 s on 4 vCPUs (AMD EPYC).", "VASP, MS2 relaxation (8 atoms, 300 k-points, 3 steps): 4.4 min on 16 vCPUs (AMD EPYC).", "VASP, MS2 single point with band energies (8 atoms, 507 k-points, bands at 114 k-points): 3.9 min on 16 vCPUs (Intel Xeon).", "Together these used 3.1 vCPU-hours."]}}